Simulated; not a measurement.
{"fragment": "Al(C2H5)3", "formula": "AlC6H15", "covered_by": "Cu*, 32 in the cell, or 21.9 a nm²", "face": "θ-CuAl₂(001)", "about": "Part of a network of reactions for the thermal atomic layer deposition of CuAl2 on itself. The slab was cut from the crystal at rev-vdW-DF2's lattice (a = 6.044, c = 4.870 Å), and is 7.1 Å thick, with its lowest 55% of atoms held and Al outermost. In rev-vdW-DF2 it had the lowest surface energy of 29 endings of 9 low-index faces that aren't polar, each in its smallest cell, at chemical potentials midway between those of the film's equilibria with its two neighbouring solids. In rev-vdW-DF2's tests of this slab with Cl, CO and an adatom, a finer k-mesh than the energies' moved an energy of adsorption by up to 0.07 eV (5.8%), a wider cell (where the site was the same) by 0.02 eV (1.8%), and more held layers by 0.10 eV (8.0%), where the percentages are of those energies' mean size. The film is taken to be this form of the crystal, though it may grow in another, or be amorphous.", "method": "Plane-wave PAW DFT in our DFT code. rev-vdW-DF2 made the structures and vibrations, from starts that learned potentials proposed, and r²SCAN+rVV10, optB88-vdW and RPBE are single points on those structures. optB88-vdW is close kin to rev-vdW-DF2, so their agreement shows little. RPBE has no dispersion, so it binds large fragments too weakly, to the slab and to each other. A star marks what is adsorbed. Energies are electronic, with no zero-point energy unless they say so. PET-MAD ran with D3 dispersion. The slab is Al64Cu24, with its lowest 48 atoms held, in a cell of 1.46 nm² by 27.5 Å, with a dipole correction. Its k-mesh is 3×3 for structures and 3×3 for energies, which are extrapolated from a Gaussian smearing of 0.2 eV. Each energy had a search for lower electronic states. rev-vdW-DF2's also tested for a magnet, and the other methods have spin only where it found one. In a bond or a structure the slab's atoms are marked (s) and the layer's (l), and z is from the slab's highest atom under the layer alone. Atoms count as bonded within 1.22 times the sum of their covalent radii plus 0.1 Å, and hollows of different stacking aren't told apart. Wavenumbers are with the slab held still, so by the reduced mass the stretch of a bond to one of its atoms is too low, by up to about half where that atom is much the lighter. The layer is held still too, so the stretch of a heavy atom's bond to one of its light atoms can be several times too low. The layer serves as the surface. Its atoms stay near their places in the lowest arrangement found in which all touch the slab, and none of the slab's moves by over about 1.8 Å. Each energy is taken against that layer alone. Whatever the equation names is added to the whole layer. Whether such a layer would form, or last at a process's temperature, isn't tested here.", "the_layer_alone_in_rev-vdW-DF2": {"copies_by_their_bonds": {"Cu to 2 Al": 9, "Cu to 4 Al and 1 Cu": 8, "Cu to 1 Al": 6, "Cu to 3 Al": 5, "Cu to 7 Al and 1 Cu": 2, "Cu to 6 Al and 1 Cu": 1, "Cu to 6 Al and 2 Cu": 1}, "contacts_of_bonding_length_between_copies": {"Cu–Cu": 73}, "it_rebuilds_the_face": "It moves atoms of the slab by up to about 1.6 Å."}, "known_errors": ["Against 9 binding energies of H, O and small molecules on Ru, Rh and Ir, derived from measurements, the mean absolute error was 0.33 eV (29% of the mean size) in rev-vdW-DF2, 0.49 (43%) in r²SCAN+rVV10, 0.33 (29%) in optB88-vdW and 0.29 (25%) in RPBE. In rev-vdW-DF2, all of them were too strong. RPBE's error is mostly that of NH₃ and two alkanes, which it binds too weakly or not at all. In rev-vdW-DF2, 7 differences between them of over 0.2 eV (0.61 on average) were 25% off, and 100% had the right sign. So rev-vdW-DF2 missed our pass mark (0.2 eV and 25%, with differences under 50% off and 85% right in sign). Trends between faces are barely tested. No measured case had a halogen, a precursor or a large ligand, or was on Mo or a compound.", "In all 26 whole reactions that were checked against tabulated enthalpies (of metal halides, carbonyls and RuO₄), all four methods put the way from the gaseous precursor to the film too far uphill, by a mean 1.6 to 1.9 eV a molecule (47% to 57% of the mean size). Their spread doesn't show this error, and how it's shared among the steps is unknown.", "That check is of clean faces. Among spectators only two values were checked, water's binding among O on Ru and CO's barrier to burning among O on Rh (with 0.44 of a layer, against the measured 0.5), and the mean absolute error was 0.18 eV (20% of the mean size) in rev-vdW-DF2, 0.33 (37%) in r²SCAN+rVV10, 0.18 (21%) in optB88-vdW and 0.27 (30%) in RPBE. These are too few for a pass.", "A lower arrangement may exist. A fragment that is no step's reactant has seldom had such a start.", "Of 161 random states and tops on covered faces, a search twice as long from another seed found one lower by over 0.1 eV for 29 (18%), by 1.12 eV at most, and only a higher one for 25. It found one for 1 of the 2 that had none.", "In 14 random cases with no spin in the narrower cells, VASP's r²SCAN+rVV10 gave the saddles' heights over their two ends within 0.008 eV of this program's on average (1.0% of their mean size), and 0.04 eV at worst."], "search": "The learned potential PET-MAD relaxed 112 starts, and then 96 changes to the lowest. The starts brought the free molecule down onto the layer, and as that could bond its centre to the surface, 72 more were docked. Another learned potential relaxed the lowest again, with more starts. DFT relaxed 5 of the proposed structures.", "reaction": "Al(C2H5)3(g) → Al(C2H5)3*", "its_energy_eV": {"covered": {"r²SCAN+rVV10": -2.56, "optB88-vdW": -1.87, "RPBE": -0.23, "signs": "agree"}, "clean": {"rev-vdW-DF2": -1.23, "r²SCAN+rVV10": -1.34, "optB88-vdW": -1.29, "RPBE": -0.02}}, "rise_from_the_clean_face_eV": {"r²SCAN+rVV10": -1.22, "optB88-vdW": -0.58, "RPBE": -0.22, "signs": "agree"}, "in_rev-vdW-DF2": {"bonded": "Al to 4 Cu; C to 1 Cu (×3)", "bonded_on_the_clean_face": "Al to 2 Al; C to 1 Al", "bonds_to_the_slab_Å": {"Al1–Cu(l)": [2.4, 2.58, 2.6, 2.63], "C2–Cu(l)": [2.29], "C9–Cu(l)": [2.33], "C16–Cu(l)": [2.11]}, "own_bonds_Å": {"Al1–C2": 2.06, "C2–C5": 1.54, "Al1–C9": 2.05, "C9–C12": 1.54, "Al1–C16": 2.18, "C16–C19": 1.54}, "bader_charge_e": 0.21, "bader_charges_e": {"Al1": 2.1, "C2": -0.66, "C5": 0.03, "C9": -0.65, "C12": 0.03, "C16": -0.56, "C19": 0.03}, "work_function_eV": {"the_layer_alone": 4.7, "with_it": 4.17}, "wavenumbers_cm-1": "46 53 64 90 100 127 137 144 159 170 188 207 225 244 262 275 287 320 405 451 479 523 527 577 879 888 904 946 956 968 975 983 989 1156 1172 1183 1189 1200 1245 1355 1358 1361 1365 1379 1385 1427 1436 1438 1442 1445 1455 2662 2667 2873 2902 2906 2911 2913 2919 2931 2955 2965 2971 2984 2994 2996", "structure_Å": "Al1 0.00 0.00 3.86; C2 -0.32 -1.84 4.72; H3 -1.08 -2.59 4.36; H4 -0.84 -1.49 5.63; C5 0.96 -2.60 5.10; H6 1.61 -2.00 5.76; H7 0.74 -3.55 5.62; H8 1.56 -2.86 4.21; C9 1.85 0.65 4.47; H10 2.43 -0.28 4.43; H11 2.52 1.34 3.88; C12 1.82 1.24 5.89; H13 1.31 0.57 6.60; H14 1.31 2.21 5.92; H15 2.84 1.39 6.28; C16 -1.49 1.25 4.84; H17 -0.72 1.08 5.63; H18 -1.54 2.36 4.85; C19 -2.82 0.65 5.31; H20 -3.67 1.09 4.76; H21 -2.88 -0.44 5.12; H22 -3.00 0.82 6.38; Cu(l) -0.93 -2.04 2.53; Cu(l) 1.37 1.62 2.40; Cu(l) -0.11 -0.04 1.23; Cu(l) -1.52 1.50 2.75"}, "doubts": ["Some of these results are doubtful; see the notes after them."], "notes_on_the_results": {"doubts": ["Al(C2H5)3* moves distant atoms of the slab or the layer by up to 1.19 Å, so its energy may include a change of the face itself.", "In rev-vdW-DF2 1 of 5 starts of Al(C2H5)3* didn't stay as they were. The lowest of those moved an atom of the surface by 2.4 Å, 0.29 eV below the given state, which may be short-lived.", "The layer itself may not last. In rev-vdW-DF2 a structure of it in which one of the slab's atoms left its site lay 0.98 eV lower, and was set aside."]}, "run_times": ["a search for a fragment's layers with the learned potential PET-MAD (123 atoms): 3,510 s on 16 vCPUs (AMD EPYC).", "anneals by molecular dynamics, and relaxations with a learned potential, and not DFT (120 atoms): 101 s on one shared H100.", "relaxations with a learned potential, and not DFT, 2 runs (120 to 142 atoms): 2 to 74 s each on one shared H100.", "rev-vdW-DF2 relaxation of a slab in our DFT code, 9 runs (120 to 142 atoms): 137 to 1,056 s each on 32 vCPUs (AMD EPYC, Intel Xeon).", "rev-vdW-DF2 single point on a slab in our DFT code, with a search for lower electronic states, 6 runs (120 to 142 atoms): 61 to 658 s each on 16 vCPUs (AMD EPYC, Intel Xeon).", "a search for a fragment's poses with the learned potential PET-MAD (142 atoms): 4,363 s on 16 vCPUs (Intel Xeon).", "r²SCAN+rVV10 single point on a slab in our DFT code, with a search for lower electronic states, 3 runs (120 to 142 atoms): 253 to 290 s each on 16 vCPUs (AMD EPYC).", "optB88-vdW single point on a slab in our DFT code, with a search for lower electronic states, 3 runs (120 to 142 atoms): 73 to 288 s each on 16 vCPUs (AMD EPYC, Intel Xeon).", "RPBE single point on a slab in our DFT code, with a search for lower electronic states, 3 runs (120 to 142 atoms): 64 to 171 s each on 16 vCPUs (AMD EPYC, Intel Xeon).", "rev-vdW-DF2 force constants of an adsorbate by finite differences in our DFT code, 4 runs (142 atoms): 1,325 to 2,649 s each on 16 vCPUs (AMD EPYC, Intel Xeon).", "rev-vdW-DF2 relaxation of a slab in our DFT code (120 atoms): 532 s on 16 vCPUs (Intel Xeon)."]}